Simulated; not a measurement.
{"formula": "Tl3BSeS2", "space_group": "P2_1/m", "property": "orbital make-up of the electronic states", "method": {"name": "r²SCAN+rVV10, with Löwdin's projections of the states", "program": "our DFT code", "known_error": "In our tests on 61 crystals, our DFT code and VASP agreed within 0.05 eV on a centre and 1 point on a share nine times in ten, but another choice of orbitals often changes a share by 10 to 60% of itself, and typically moves a centre by 0.1 eV, or by 0.3 for an early metal's d and 0.7 for a metal's p."}, "notes": ["Our DFT code projects the states on free atoms' orbitals, made orthogonal by Löwdin's method, and our own script averages over energy, so counts and shares are approximate.", "A shell's centre is the mean energy of the middle 80% of its filled states, over all its element's atoms, and its marks are the means around their 10% and 90% points. Its count includes its share of the bonds, so a formally empty shell has one too.", "Energies are from the valence-band top, and states are counted down to −17 eV. A shell may have gaps between its marks, so its centre is a mean and needn't be a level. Weight in a distant band can pull a mark far out, and the centre too.", "The shares of the highest filled and the lowest empty state are means over any states that are degenerate with them. Those within 0.3 eV can differ, since a flatter band nearby can outweigh that state.", "The rest of the states lies in shells that aren't named, such as most elements' outer s, or in no orbital, as between the atoms.", "These states are calculated without spin–orbit coupling, which would split Se 4p and Tl 6p.", "The remaining notes are on the crystal's structure and ground state.", "The gap in r²SCAN+rVV10 is typically 20 to 30% too narrow, by our tests.", "With spin–orbit coupling a gap in r²SCAN+rVV10 is usually too narrow, so it needn't be nearer the real one than the gap without."], "structure": {"cell": {"a": 5.459, "b": 9.796, "c": 6.716, "beta": 97.26}, "sites": [["Tl", "2e", 0.1793, 0.25, 0.0185], ["Tl", "4f", 0.2721, 0.5584, 0.6742], ["B", "2e", 0.6168, 0.25, 0.7458], ["Se", "2e", 0.3102, 0.25, 0.5521], ["S", "4f", 0.2505, 0.5877, 0.1697]], "relaxed_in": "r²SCAN+rVV10", "starting_structure": "a calculated one, made by putting other elements into a structure from the Materials Project or the Crystallography Open Database and relaxing it with the learned potential PET-OMat"}, "values": {"filled_shells": {"Tl 6s": {"electrons_per_atom": 1.8, "centre_eV": -4.58, "lower_mark_eV": -6.5, "upper_mark_eV": -1.2}, "Tl 6p": {"electrons_per_atom": 1.0, "centre_eV": null, "lower_mark_eV": null, "upper_mark_eV": -1.0}, "B 2p": {"electrons_per_atom": 2.3, "centre_eV": null, "lower_mark_eV": null, "upper_mark_eV": -2.6}, "Se 4p": {"electrons_per_atom": 4.4, "centre_eV": -2.3, "lower_mark_eV": -5.8, "upper_mark_eV": -0.6}, "S 3p": {"electrons_per_atom": 4.5, "centre_eV": -2.7, "lower_mark_eV": -6.1, "upper_mark_eV": -0.8}}, "shares_within_0.3_eV_of_the_valence_band_top_percent": {"Se 4p": 39, "S 3p": 27, "Tl 6s": 26, "Tl 6p": 6, "the rest": 1}, "shares_within_0.3_eV_of_the_conduction_band_bottom_percent": {"Tl 6p": 71, "B 2p": 7, "Se 4p": 4, "S 3p": 4, "Tl 6s": 2, "the rest": 11}, "shares_of_the_highest_filled_state_percent": {"Se 4p": 33, "S 3p": 31, "Tl 6s": 31, "Tl 6p": 4, "the rest": 1}, "shares_of_the_lowest_empty_state_percent": {"Tl 6p": 74, "B 2p": 4, "S 3p": 4, "Se 4p": 3, "the rest": 14}}, "ground_state": {"method": "r²SCAN+rVV10", "program": "our DFT code", "energy_above_hull_meV_per_atom": 28, "magnetic_order": "none"}, "notes_on_the_results": {"notes": ["Part of Tl 6p lies far down, among the s bands, which pull its lower mark down to −12.9 eV, and can pull its centre too, which comes out at −4.14 eV, so neither is given as a value.", "Part of B 2p lies far down, among the s bands, which pull its lower mark down to −12.8 eV, and can pull its centre too, which comes out at −6.47 eV, so neither is given as a value."]}, "run_times": {"this_property": ["Our DFT code, r²SCAN+rVV10 single point with density of states (14 atoms, 60 k-points, 540-point k-mesh for the density of states): 35 s on 16 vCPUs (AMD EPYC)."]}}